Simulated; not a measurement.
{"material": "amorphous Zr₈₁Ta₁₉ oxide", "family": "amorphous high-κ oxides", "design": {"base": "Zr", "second": "Ta", "second_percent": 19, "third": null, "third_percent": 0, "fourth": null, "fourth_percent": 0, "nitrogen": 0}, "nominal_atomic_percent": {"O": 67.69, "Ta": 6.14, "Zr": 26.17}, "method": "One cell of this glass, which learned potentials quenched from the melt and DFT then relaxed. One cell's values scatter about the glass's. Springs kept the hot anions from pairing. So fast a quench leaves more disorder than a real glass has, and the composition may really crystallise or unmix. VASP then calculated the cells in r²SCAN+rVV10 at one k-point, without spin. A cell counts as relaxed if no force is over 0.15 eV/Å. A learned potential proposes how the ions follow a strain or a field, and directions in which it slides are pinned. That can leave one cell's modulus a fifth too high. The moduli are Voigt's averages, an upper bound. Neighbours are counted within 1.32 times the cation's usual distance to its three nearest anions, and their means are over the cations. The mean bond length averages each kind of bond's median. The formation energy is from the elements' crystals and molecules, whose runs had their own cutoff and k-meshes, with no correction. The electrons' responses are plain r²SCAN's. The spectrum is of independent electrons on a finer mesh, with the empty bands raised by HSE06's shift. Tauc's line is fitted where α is 30,000 to 200,000 per cm, and no gap is given where it ends well below the cells' lowest transitions. The index is at 633 nm, from ε∞ in a finite field, with that spectrum's dispersion.", "check_against_measurements": {"summary": "Against measurements on dense films and bulk glasses of oxides and oxynitrides, this method's mean error, and its root-mean-square error in a change, were: density 1% low and 5% (45 cases); Young's modulus 18% low and 21% (29 cases); index 1% high and 3% (34 cases); dielectric constant κ 3% low and 37% (76 cases); Tauc gap 13% low and 23% (31 cases, and 1 with no value). Over amorphous materials of all sorts, they were 1% high and 2% for 50 bond lengths, and 1% high and 13% for 53 coordination numbers. No formation energy or thermal conductivity was compared.", "properties": {"density": {"bar": "met", "least_change_taken_as_resolved": "12%"}, "Young's modulus": {"bar": "missed, with an error in a change of 21% (23% among films), against a bar of 11% and 64% for predicting no change", "least_change_taken_as_resolved": "26%"}, "refractive index": {"bar": "missed, with an error in a change of 4.1% among films, against a bar of 3.5% and 19% for predicting no change", "least_change_taken_as_resolved": "7%"}, "dielectric constant κ": {"bar": "missed, with an error in a change of 37% (45% among films), against a bar of 15% and 90% for predicting no change", "least_change_taken_as_resolved": "57%"}, "Tauc gap": {"bar": "missed, with an error in a change of 23%, against a bar of 9% and 39% for predicting no change", "least_change_taken_as_resolved": "26%"}, "mean bond length": {"bar": "missed, with an error in a change of 2.7% among films, against a bar of 2% and 22% for predicting no change", "least_change_taken_as_resolved": "4%"}, "mean coordination number": {"bar": "missed, with an error in a change of 13% (15% among films), against a bar of 10% and 69% for predicting no change", "least_change_taken_as_resolved": "17%"}}}, "known_limit": "In the comparison with measurements, five of nine films with much La or Zr had a calculated κ of 1.6 to 1.8 times the measured one, though two of LaLuO₃ had a third too little. So a rise in κ that comes from adding either may not be real.", "atoms_in_the_cell": {"O": 67, "Ta": 6, "Zr": 26}, "density_g_per_cm3": 6.05, "youngs_modulus_gpa": 125.545, "mean_coordination": 6.375, "mean_bond_length_angstrom": 2.109, "formation_energy_ev_per_atom": -3.514, "static_dielectric_constant": 22.017, "refractive_index": 2.184, "tauc_gap_ev": 4.992, "bulk_modulus_gpa": 124.799, "shear_modulus_gpa": 47.114, "electronic_dielectric_constant": 4.598, "hse06_gap_between_levels_at_gamma_ev": 4.944, "failures": [], "structure_from_the_learned_potential": {"cubic_cell_side_angstrom": 10.78, "positions_angstrom": {"O": [[5.447, 1.145, 1.728], [7.33, 4.962, 8.078], [0.544, 2.867, 9.205], [8.002, 8.99, 6.816], [7.131, 5.701, 4.899], [10.267, 9.452, 0.766], [9.908, 4.374, 5.018], [5.373, 1.18, 7.821], [3.889, 5.906, 2.167], [8.551, 0.798, 7.095], [4.848, 9.469, 7.946], [10.26, 6.802, 9.629], [3.777, 3.705, 7.368], [2.841, 2.044, 9.05], [10.007, 7.504, 4.987], [4.651, 8.248, 10.662], [2.489, 0.055, 6.949], [1.417, 6.852, 0.378], [1.202, 5.224, 3.952], [2.182, 5.373, 6.585], [10.393, 1.69, 4.484], [4.729, 0.241, 10.179], [4.607, 8.14, 4.933], [6.148, 10.52, 5.799], [0.363, 1.405, 0.526], [2.194, 10.039, 9.33], [8.043, 1.225, 1.25], [6.611, 3.39, 1.251], [10.499, 0.042, 8.821], [9.916, 5.628, 1.915], [5.3, 3.05, 3.566], [5.194, 6.48, 7.36], [6.827, 8.257, 9.201], [5.423, 8.321, 2.369], [1.704, 10.264, 3.88], [7.048, 8.174, 4.21], [8.179, 6.222, 10.644], [6.782, 9.767, 0.741], [6.092, 3.576, 6.444], [5.297, 5.919, 9.981], [9.136, 5.958, 6.82], [6.514, 5.843, 1.866], [4.349, 10.555, 3.336], [9.177, 3.317, 7.599], [7.35, 0.065, 3.523], [3.09, 7.44, 8.261], [1.105, 4.13, 1.5], [3.528, 1.802, 4.979], [2.597, 9.215, 1.299], [8.35, 8.042, 1.707], [3.6, 3.317, 1.293], [1.742, 2.362, 3.387], [0.714, 7.715, 2.647], [7.851, 2.313, 4.87], [1.722, 7.697, 5.295], [8.868, 3.294, 2.646], [2.781, 0.94, 1.105], [0.373, 5.11, 7.988], [9.688, 9.834, 3.655], [8.888, 3.621, 10.228], [1.267, 2.632, 6.523], [4.282, 5.529, 4.851], [7.672, 0.827, 9.4], [2.448, 4.719, 9.604], [0.109, 10.316, 5.995], [0.647, 8.081, 7.795], [5.43, 3.26, 9.894]], "Ta": [[5.709, 9.625, 4.278], [0.905, 9.887, 7.748], [3.804, 0.496, 8.469], [5.006, 7.799, 8.846], [0.544, 8.83, 4.124], [1.858, 3.666, 7.948]], "Zr": [[1.868, 5.921, 2.156], [7.107, 2.128, 2.941], [10.062, 7.307, 0.812], [6.693, 7.7, 0.554], [0.024, 3.542, 3.343], [4.453, 3.541, 5.407], [9.464, 1.856, 8.903], [1.546, 1.117, 5.134], [8.173, 7.4, 5.716], [6.923, 10.404, 7.79], [9.15, 5.202, 8.86], [5.618, 6.594, 3.621], [1.819, 2.718, 0.181], [3.702, 1.805, 2.803], [4.992, 4.652, 0.825], [8.327, 4.609, 1.167], [3.437, 6.93, 6.18], [1.288, 10.37, 0.385], [8.055, 4.097, 6.049], [6.324, 1.559, 10.728], [0.291, 5.877, 5.814], [8.523, 10.106, 1.806], [8.928, 0.515, 5.155], [5.44, 4.518, 8.328], [4.426, 9.885, 1.231], [1.483, 6.533, 9.175]]}}, "structure_relaxed_by_dft": {"cubic_cell_side_angstrom": 10.752, "positions_angstrom": {"O": [[5.411, 1.134, 1.727], [7.325, 4.949, 8.064], [0.522, 2.947, 9.211], [8.116, 9.135, 6.622], [7.144, 5.679, 4.884], [10.244, 9.417, 0.773], [9.893, 4.342, 5.049], [5.394, 1.199, 7.84], [3.895, 5.897, 2.16], [8.555, 0.837, 7.137], [4.807, 9.463, 7.915], [10.255, 6.786, 9.611], [3.781, 3.641, 7.36], [2.784, 2.02, 9.021], [9.981, 7.45, 4.933], [4.685, 8.239, 10.615], [2.489, 0.052, 6.915], [1.422, 6.817, 0.392], [1.197, 5.202, 3.958], [2.217, 5.319, 6.549], [10.337, 1.652, 4.485], [4.693, 0.254, 10.17], [4.569, 8.112, 4.894], [6.091, 10.488, 5.821], [0.291, 1.403, 0.459], [2.213, 9.972, 9.28], [8.006, 1.227, 1.281], [6.565, 3.374, 1.258], [10.504, 0.019, 8.804], [9.871, 5.608, 1.938], [5.27, 3.055, 3.558], [5.204, 6.466, 7.313], [6.846, 8.34, 9.047], [5.445, 8.319, 2.356], [1.699, 10.245, 3.832], [7.006, 8.138, 4.232], [8.171, 6.221, 10.614], [6.781, 9.743, 0.7], [6.065, 3.582, 6.417], [5.33, 5.94, 9.933], [9.128, 5.965, 6.832], [6.494, 5.832, 1.837], [4.318, 10.519, 3.326], [9.167, 3.316, 7.62], [7.299, 0.03, 3.527], [3.106, 7.434, 8.217], [1.078, 4.122, 1.506], [3.498, 1.79, 4.952], [2.589, 9.194, 1.257], [8.321, 8.017, 1.725], [3.572, 3.312, 1.292], [1.71, 2.359, 3.384], [0.71, 7.684, 2.635], [7.802, 2.259, 4.9], [1.715, 7.667, 5.272], [8.793, 3.305, 2.685], [2.705, 0.957, 1.113], [0.408, 5.127, 7.962], [9.659, 9.799, 3.637], [8.83, 3.597, 10.238], [1.244, 2.603, 6.529], [4.283, 5.518, 4.824], [7.661, 0.806, 9.414], [2.502, 4.725, 9.576], [0.117, 10.247, 5.96], [0.653, 8.017, 7.741], [5.4, 3.272, 9.868]], "Ta": [[5.688, 9.61, 4.275], [0.926, 9.832, 7.715], [3.808, 0.495, 8.439], [5.011, 7.782, 8.797], [0.541, 8.815, 4.107], [1.865, 3.664, 7.92]], "Zr": [[1.875, 5.9, 2.171], [7.065, 2.114, 2.966], [10.041, 7.279, 0.83], [6.689, 7.682, 0.544], [10.746, 3.526, 3.355], [4.413, 3.534, 5.387], [9.461, 1.841, 8.933], [1.515, 1.104, 5.123], [8.177, 7.394, 5.711], [6.941, 10.349, 7.805], [9.149, 5.173, 8.851], [5.633, 6.569, 3.615], [1.784, 2.726, 0.18], [3.663, 1.791, 2.794], [4.96, 4.643, 0.803], [8.274, 4.601, 1.181], [3.435, 6.915, 6.137], [1.268, 10.351, 0.343], [8.044, 4.063, 6.059], [6.3, 1.572, 10.705], [0.305, 5.864, 5.813], [8.502, 10.082, 1.801], [8.871, 0.454, 5.201], [5.431, 4.506, 8.287], [4.423, 9.857, 1.231], [1.501, 6.536, 9.163]]}}, "run_times": ["melt and quench on the learned potential PET-MAD-S 1.6 (with VASP's single points, to correct its pressure), 6 runs (99 atoms): 3,419 to 7,706 s each on 4 vCPUs (AMD EPYC, Intel Xeon).", "r²SCAN+rVV10 relaxation in VASP, 6 runs (99 atoms): 344 to 1,109 s each on 16 vCPUs (AMD EPYC, Intel Xeon).", "r²SCAN response to a field in VASP, 4 runs (99 atoms): 1,008 to 2,442 s each on 16 vCPUs (AMD EPYC, Intel Xeon).", "r²SCAN+rVV10 force constants in VASP, 4 runs (99 atoms): 473 to 808 s each on 16 vCPUs (AMD EPYC, Intel Xeon).", "r²SCAN+rVV10 elastic constants in VASP, 6 runs (99 atoms): 885 to 1,201 s each on 16 vCPUs (AMD EPYC, Intel Xeon).", "HSE06 levels in VASP, 4 runs (99 atoms): 168 to 422 s each on 16 vCPUs (AMD EPYC, Intel Xeon).", "r²SCAN optical spectrum in VASP, 4 runs (99 atoms): 597 to 1,136 s each on 16 vCPUs (AMD EPYC, Intel Xeon)."]}